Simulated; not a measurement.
{"formula": "AuAs3Te4", "space_group": "I4/mmm", "property": "band gap", "method": {"name": "HSE06, without phonons or spin–orbit coupling, but for the values that name the coupling", "program": "dft", "known_error": "In our tests HSE06 closed several narrow gaps, of up to 0.3 eV, and an optical one of 0.75 eV. A zero can also be false where the real crystal has a lower symmetry."}, "notes": ["The calculation keeps the crystal's symmetry, so it could miss a gap that needs orbitals or charges to order, or atoms to pair."], "structure": {"cell": {"a": 5.827, "c": 11.642}, "sites": [["Au", "2a", 0, 0, 0], ["As", "2b", 0, 0, 0.5], ["As", "4d", 0, 0.5, 0.25], ["Te", "4c", 0, 0.5, 0], ["Te", "4e", 0, 0, 0.2479]], "relaxed_in": "r²SCAN+rVV10", "starting_structure": "a calculated one from the Alexandria database"}, "values": {"band_gap_eV": 0.0, "band_gap_with_spin_orbit_eV": 0.0}, "ground_state": {"method": "r²SCAN+rVV10", "program": "dft", "energy_above_hull_meV_per_atom": 99, "band_gap_eV": 0.0, "band_gap_with_spin_orbit_eV": 0.0, "magnetic_order": "none"}, "notes_on_the_results": {"notes": ["When HSE06 is made self-consistent with spin–orbit coupling, there is still no gap."]}, "run_times": {"this_property": ["HSE06 single point with band energies (8 atoms, 75 k-points, bands at 11 k-points): 22 s on 16 vCPUs (AMD EPYC).", "r²SCAN+SOC single point with band energies (8 atoms, 147 k-points, with a search for the band edges over many further k-points): 30 s on 16 vCPUs (AMD EPYC).", "HSE06+SOC single point with band energies (8 atoms, 75 k-points, bands at 4 k-points): 90 s on 32 vCPUs (AMD EPYC).", "r²SCAN single point, 2 runs (8 atoms): 7 s (75 k-points) and 15 s (432 k-points) on 4 vCPUs (AMD EPYC).", "r²SCAN single point with band energies (8 atoms, 245 k-points, bands at 105 k-points): 28 s on 4 vCPUs (AMD EPYC).", "Together these used 65 vCPU-minutes."]}}